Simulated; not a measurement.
{"formula": "CaMg(CO3)2", "space_group": "R-3", "property": "relaxed structure and ground state", "method": {"name": "revPBE+D3", "program": "dft", "in_general": "The crystal is relaxed with density functional theory in a plane-wave PAW code, using revPBE+D3, with spin. That is revPBE, a GGA functional, with the D3(BJ) correction for dispersion forces. DFT starts from a learned potential's guess (PET-MAD or PET-OMat) where that lies near the starting structure, and from the starting structure too where the guess goes far. A few collinear magnetic orders are tried wherever a moment survives, and the relaxation keeps the starting symmetry unless such an order lowers it. All this is at 0 K, for perfectly ordered crystals, without zero-point energy, spin–orbit coupling or a Hubbard U."}, "values": {"volume_Å3_per_atom": 10.85, "density_g_per_cm3": 2.82, "formation_energy_eV_per_atom": -2.144, "band_gap_eV": 5.19, "least_direct_gap_eV": 5.55, "magnetic_order": "none"}, "structure": {"cell": {"a": 4.847, "c": 15.993}, "sites": [["Ca", "3a", 0, 0, 0], ["Mg", "3b", 0, 0, 0.5], ["C", "6c", 0, 0, 0.2429], ["O", "18f", 0.0327, 0.282, 0.244]], "relaxed_in": "revPBE+D3", "starting_structure": "a measured one from the Crystallography Open Database", "before_relaxation": {"space_group": "R-3", "cell": {"a": 4.807, "c": 16.002}, "sites": [["Ca", "3a", 0, 0, 0], ["Mg", "3b", 0, 0, 0.5], ["C", "6c", 0, 0, 0.2429], ["O", "18f", 0.0354, 0.2834, 0.2439]]}}, "measured": ["Measured at 297 K: a = 4.807 Å and c = 16.002 Å (Reeder and Markgraf, American Mineralogist 71, 795, 1986; COD 9001004). The relaxed volume is 1.6% larger. In the measured cell, the relaxed fractional coordinates put every atom within 0.02 Å of its measured place."], "notes_on_the_results": {"notes": ["Relaxed CaMg(CO₃)₂: space group R-3, 10 atoms in the primitive cell, 10.85 Å³ per atom, 2.82 g/cm³", "Neighbours: Ca has 6 O at 2.39 Å [CaO₆ octahedron]. Mg has 6 O at 2.10 Å [MgO₆ octahedron]. C has 3 O at 1.29 Å. O has 1 C at 1.29 Å, 1 Mg at 2.10 Å and 1 Ca at 2.39 Å. The shortest Ca–Mg distance is 3.86 Å.", "Formation energy: −2.144 eV per atom, from fcc Ca (space group Fm-3m), hcp Mg (space group P6_3/mmc), graphite (space group P6_3/mmc) and O₂ molecules.", "Magnetism: no moments survive from a start with parallel spins.", "Band gap (revPBE+D3): 5.19 eV, indirect, from the zone-boundary point k = (0.5, 0, 0.5) to the zone-boundary point k = (0, 0, 1.5). The least direct gap is 5.55 eV, at the zone-boundary point k = (0, 0.5, 1). Here k is in the reciprocal axes of the conventional cell."]}, "run_times": {"this_calculation": ["revPBE+D3 single point, 2 runs (10 atoms): 11 s (98 k-points, spin-polarised) and 11 s (432 k-points) on 4 vCPUs (Intel Xeon).", "revPBE+D3 relaxation (10 atoms, 98 k-points, 7 steps): 22 s on 4 vCPUs (Intel Xeon).", "revPBE+D3 single point with band energies, 3 runs (10 atoms, 98 k-points): from 3 s (bands at 19 k-points) to 20 s (bands at 140 k-points) on 4 vCPUs (Intel Xeon), summing to 37 s.", "s-dftd3, D3 dispersion energies at several volumes (10 atoms): 1 s on 4 vCPUs (AMD EPYC).", "Together these used 5.5 vCPU-minutes."]}}